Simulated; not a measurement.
{"formula": "BaCaCdBi2", "space_group": "Cmc2_1", "property": "spin–orbit splittings at the band edges", "method": {"name": "r²SCAN with spin–orbit coupling", "program": "dft", "known_error": "In our tests on 11 semiconductors with no atom heavier than tellurium, r²SCAN's split-off energies were typically 5% under the measured ones (in Carrier and Wei, arXiv:cond-mat/0403409), while its gaps are usually too narrow, and its spin splittings have had only one test against measurement (Sakano et al., arXiv:1205.3005)."}, "notes": ["The bands, and so the gap, were made self-consistent with spin–orbit coupling, with no atom moved.", "The remaining notes are on the crystal's structure and ground state.", "Without spin–orbit coupling, the gap in r²SCAN+rVV10 of a compound of Pb, Bi or Po can be far wider than the real one, as it is in PbTe and Bi₂Te₃.", "With spin–orbit coupling a gap in r²SCAN+rVV10 is usually too narrow, so it needn't be nearer the real one than the gap without."], "structure": {"cell": {"a": 4.834, "b": 18.937, "c": 7.513}, "sites": [["Ba", "4a", 0, 0.1981, 0], ["Ca", "4a", 0, 0.0186, 0.3079], ["Cd", "4a", 0, 0.406, 0.1375], ["Bi", "4a", 0, 0.1672, 0.516], ["Bi", "4a", 0, 0.4391, 0.5305]], "relaxed_in": "r²SCAN+rVV10", "starting_structure": "a calculated one, made by putting other elements into a structure from the Materials Project or the Crystallography Open Database and relaxing it with the learned potential PET-OMat"}, "values": {"r²SCAN_gap_without_the_coupling_eV": 0.45, "r²SCAN_gap_with_the_coupling_eV": 0.0}, "ground_state": {"method": "r²SCAN+rVV10", "program": "dft", "energy_above_hull_meV_per_atom": 0, "magnetic_order": "none"}, "notes_on_the_results": {"notes": ["With the coupling any gap is under 0.05 eV in this functional, so there are no band edges to tell of."]}, "run_times": {"this_property": ["r²SCAN single point, 2 runs (10 atoms): 11 s (36 k-points) and 25 s (144 k-points) on 4 vCPUs (AMD EPYC).", "r²SCAN single point with band energies (10 atoms, 80 k-points, bands at 102 k-points): 20 s on 16 vCPUs (AMD EPYC).", "r²SCAN single point with band energies, 2 runs (10 atoms, 80 k-points): 26 s (bands at 7 k-points) and 29 s (bands at 17 k-points) on 4 vCPUs (Intel Xeon).", "r²SCAN+SOC single point with band energies (10 atoms, 48 k-points, with a search for the band edges over many further k-points): 55 s on 16 vCPUs (AMD EPYC).", "Together these used 26 vCPU-minutes."]}}